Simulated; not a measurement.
{"material": "Cmcm HfSi₂(010) on I4/mmm In(001)", "family": "joints between two conductors", "design": {"substrate": "In", "film": "HfSi2", "fit": 1}, "method": "One abrupt interface between two stoichiometric slabs in vacuum, at 0 K, with the film strained to the substrate. Indices are on the axes of each space group's standard setting. Each crystal was relaxed beforehand in r²SCAN+rVV10 in VASP. The learned potential PET-MAD ranked its faces and endings, and with D3 chose the arrangement, and but for magnetic metals and some other magnets set the film's thinning and inner displacements and each slab's far face, which DFT holds as they are. r²SCAN+rVV10 in our DFT code (PAW, 480 eV, dipole correction) relaxed up to 6 Å on each side of the interface, and the same atoms of each slab alone, for up to three pairs of endings. The values are those of the pair with the highest work of separation less the cost of its two cuts, which is the potential's less what the bare slabs gain in DFT. That pair's bare film is then compared, by its shape, with a table, made once beforehand, of the substrates that this library's calculations relaxed for the same cut of its face. Here the most like of them lies clearly above the lowest in a cell that tiles this one, of those with no more paired anions. So the film is also started from that lowest slab, strained to fit, and relaxed and run in the same way as the search's. It ends 0.26 J/m² lower, so the work of separation, the film's bare levels and the contact potential are that film's.", "check_against_measurements": {"summary": "The works were compared with published values for 30 pairs. The 6 pairs of solid elements, whose values rest on estimated surface energies, were 0.27 J/m² off (root mean square), but the 24 of a metal on a carbide, nitride or boride, mostly measured as liquid drops and then raised by 28% (the median by which the solid metals' calculated surface energies exceed their liquids' measured surface tensions), were 1.3 J/m² too high on average, and their differences hardly beat predicting none (1.15 against 1.26 J/m²). The work functions of 41 faces, nearly all of elements, were 0.31 eV off, and 0.11 eV too low on average. Works between other compounds, and the distance, are unchecked. About a fifth of the library was added after this comparison: most of its magnets, ordered alloys and semimetals, every crystal of over 24 atoms, and those with Pr, Nd or a noble gas.", "properties": {"work of separation": {"bar": "missed, with an error in a change of 1.18 J/m², against a bar of 0.45 and 1.44 for predicting no change", "least_change_taken_as_resolved": "1.45 J/m²"}, "contact potential": {"bar": "missed, with an error in a change of 0.41 eV, against a bar of 0.30 and 0.82 for predicting no change", "least_change_taken_as_resolved": "0.45 eV"}}}, "warnings": ["Nothing tests how far the two crystals would react in time, or whether this interface could be grown. Other faces, endings or oxygen contents can give very different values."], "caution": "Some of these results are doubtful; see the notes after them.", "substrate": {"formula": "In", "space_group": "I4/mmm", "lattice_lengths_A": null, "face": "(001)", "cells_in_the_ending": 1, "outer_planes_before_relaxing": "In, In at 2.4 Å", "bare_work_function_eV": 4.01}, "film": {"formula": "HfSi2", "space_group": "Cmcm", "lattice_lengths_A": [3.649, 14.542, 3.638], "face": "(010)", "cells_in_the_ending": 1, "outer_planes_before_relaxing": "Hf, Si at 0.8 Å, Si at 2.3 Å", "on_the_relaxed_bare_face": "each element's outermost atom lies at a depth of 0.0 Å for Si and 0.7 Å for Hf", "note": "The lattice lengths are the unstrained crystal's, and the bare levels the strained film's.", "bare_work_function_eV": 4.33}, "fit": null, "values": {"work_of_separation_J_per_m2": 1.87, "shortest_distance_across_A": 2.68, "contact_potential_eV": 0.32}, "standard_errors": {}, "definitions": {"work_of_separation_J_per_m2": "The energy to part the interface into two relaxed slabs, with the film still strained.", "shortest_distance_across_A": "The shortest distance between an atom of the substrate and one of the film.", "contact_potential_eV": "The film's work function less the substrate's, on the bare faces that join."}, "search": ["the learned potential PET-MAD, with D3's dispersion, relaxed 30 placings of 3 pairs of endings, and has a work of separation of 2.08 J/m² for this one, against its own bare slabs", "HfSi₂ ends, before relaxing and in one cell of its face, in Hf, Si at 0.8 Å, Si at 2.3 Å"], "other_endings": ["with HfSi₂ ending in Si, Hf at 0.8 Å, Si₂ at 2.9 Å, the search's own cells rank 0.29 J/m² behind in the same DFT, and that pair was taken no further", "with HfSi₂ ending in Si₂, Hf at 2.1 Å, Si at 2.9 Å, the search's own cells rank 0.59 J/m² behind in the same DFT, and that pair was taken no further"], "bonding": "shortest distance across 2.68 Å (Si–In, the film's atom first); contacts within 1.17 times their covalent radii and 0.7 Å of both atoms' shortest: Si–In 1.8 per nm² at 2.68 Å, Hf–In 21.9 per nm² at 2.96–3.30 Å", "structure": {"cell_A": [[3.307, 6.614, 0.0], [-6.614, 3.307, 0.0], [0.0, 0.0, 38.4]], "symbols": "In In In In In In In In In In In In In In In In In In In In In In In In In Si Si Hf Si Si Hf Si Si Hf Si Si Hf Si Si Hf Si Si Hf Si Si Hf Si Si Hf Si Si Hf Si Si Hf Si Si Hf Si Si Hf Si Si Hf Si Si Hf Si Si Hf Si Si Hf", "substrate_atoms": 25, "positions_from_the_learned_potential_A": [[-3.31, 3.31, 7.26], [-1.65, 4.96, 9.62], [-3.31, 3.31, 11.97], [-1.67, 5.0, 14.2], [-2.77, 3.19, 16.61], [-3.31, 6.61, 7.26], [-1.65, 8.26, 9.62], [-3.31, 6.61, 11.97], [-1.69, 8.42, 14.3], [-3.56, 6.17, 16.61], [-3.31, 9.92, 7.26], [-4.96, 4.96, 9.62], [0.0, 0.0, 11.97], [-5.09, 4.96, 14.36], [-0.02, 0.1, 16.94], [0.0, 3.31, 7.26], [1.65, 4.96, 9.62], [0.0, 3.31, 11.97], [1.76, 5.02, 14.33], [0.19, 3.99, 16.62], [0.0, 6.61, 7.26], [-1.65, 1.65, 9.62], [0.0, 6.61, 11.97], [-1.62, 1.57, 14.37], [-0.59, 6.96, 16.63], [-3.34, 5.92, 31.14], [-2.51, 3.43, 31.14], [-1.69, 5.09, 29.01], [-4.17, 4.26, 28.38], [-0.86, 6.74, 26.81], [-3.34, 5.91, 26.07], [-2.51, 7.57, 23.98], [-1.69, 5.09, 23.98], [-0.87, 6.72, 21.91], [-3.37, 5.93, 21.09], [-1.69, 5.08, 19.56], [-4.18, 4.25, 19.02], [-5.0, 2.61, 31.14], [-0.85, 6.74, 31.14], [-3.34, 1.78, 29.01], [-2.51, 7.57, 28.38], [-2.51, 3.43, 26.81], [-5.0, 2.61, 26.07], [-4.17, 4.26, 23.98], [-3.34, 1.78, 23.98], [-2.5, 3.45, 21.91], [-4.96, 2.59, 21.14], [-3.34, 1.78, 19.44], [-2.52, 7.58, 19.03], [-0.04, 4.27, 31.14], [0.8, 1.78, 31.14], [1.62, 3.43, 29.01], [-0.86, 2.61, 28.38], [2.45, 5.09, 26.81], [-0.04, 4.26, 26.07], [0.79, 5.91, 23.98], [1.62, 3.43, 23.98], [2.45, 5.09, 21.92], [-0.01, 4.24, 21.09], [1.62, 3.43, 19.37], [-0.87, 2.59, 19.03], [-1.69, 0.96, 31.14], [2.45, 5.09, 31.14], [-0.04, 0.13, 29.01], [0.79, 5.91, 28.38], [0.79, 1.78, 26.81], [-1.69, 0.95, 26.07], [-0.86, 2.61, 23.98], [-0.03, 0.13, 23.98], [0.79, 1.77, 21.92], [-1.73, 0.97, 21.15], [-0.04, 0.13, 19.68], [0.81, 5.92, 19.03]], "relaxed_positions_A": [[-3.31, 3.31, 7.26], [-1.65, 4.96, 9.62], [-3.31, 3.31, 11.97], [-1.67, 4.99, 14.34], [-2.85, 3.2, 16.75], [-3.31, 6.61, 7.26], [-1.65, 8.26, 9.62], [-3.31, 6.61, 11.97], [-1.72, 8.34, 14.42], [-3.52, 6.25, 16.74], [-3.31, 9.92, 7.26], [-4.96, 4.96, 9.62], [0.0, 0.0, 11.97], [-5.05, 4.87, 14.54], [-0.05, 0.09, 17.17], [0.0, 3.31, 7.26], [1.65, 4.96, 9.62], [0.0, 3.31, 11.97], [1.69, 4.99, 14.43], [0.15, 3.92, 16.77], [0.0, 6.61, 7.26], [-1.65, 1.65, 9.62], [0.0, 6.61, 11.97], [-1.6, 1.59, 14.49], [-0.51, 6.93, 16.77], [-3.34, 5.91, 31.35], [-2.51, 3.42, 31.35], [-1.69, 5.08, 29.22], [-4.17, 4.25, 28.59], [-0.86, 6.73, 27.02], [-3.34, 5.9, 26.28], [-2.51, 7.56, 24.19], [-1.68, 5.08, 24.19], [-0.87, 6.71, 22.08], [-3.38, 5.92, 21.26], [-1.69, 5.08, 19.72], [-4.21, 4.24, 19.18], [-4.99, 2.6, 31.35], [-0.85, 6.73, 31.35], [-3.34, 1.77, 29.22], [-2.51, 7.56, 28.59], [-2.51, 3.42, 27.02], [-4.99, 2.6, 26.28], [-4.17, 4.25, 24.19], [-3.34, 1.77, 24.19], [-2.5, 3.44, 22.08], [-4.97, 2.59, 21.36], [-3.34, 1.77, 19.67], [-2.51, 7.6, 19.2], [-0.03, 4.26, 31.35], [0.8, 1.77, 31.35], [1.62, 3.42, 29.22], [-0.86, 2.6, 28.59], [2.45, 5.08, 27.02], [-0.03, 4.25, 26.28], [0.8, 5.9, 24.19], [1.62, 3.43, 24.19], [2.45, 5.09, 22.1], [0.0, 4.23, 21.26], [1.62, 3.42, 19.55], [-0.86, 2.56, 19.2], [-1.69, 0.95, 31.35], [2.45, 5.08, 31.35], [-0.03, 0.12, 29.22], [0.79, 5.9, 28.59], [0.79, 1.77, 27.02], [-1.69, 0.94, 26.28], [-0.86, 2.6, 24.19], [-0.03, 0.12, 24.19], [0.79, 1.76, 22.1], [-1.71, 0.95, 21.36], [-0.03, 0.12, 19.85], [0.84, 5.92, 19.2]], "largest_force_eV_per_A": 0.036}, "notes_on_the_results": {"warnings": ["The calculated cell of In differs in shape from its measured one by over 5%, so the fit and the strains may not be the real crystal's.", "Alone, the slab of HfSi₂ has rearranged, moving an atom of Si by 1.3 Å. Its bare levels are that slab's, and the work is measured against it.", "The joined cell is the search's own, and wasn't started again from the lower bare film, so it may not be the lowest. A lower one would have a higher work, and could have another line-up and dipole.", "The comparison with measurements had each search's own bare slabs and joined cell, so it doesn't test a work that is found this way."], "why_null": "Values of lattice_lengths_A and fit that aren't known to be sound are left out."}, "run_times": ["structure search with the learned potential PET-MAD and D3 (73 atoms): 102 s on 16 vCPUs (AMD EPYC).", "r²SCAN+rVV10 relaxation of a slab in our DFT code, 7 runs (25 to 73 atoms): 35 to 334 s each on 16 vCPUs (AMD EPYC, Intel Xeon).", "r²SCAN+rVV10 single point of a slab in our DFT code, 7 runs (25 to 73 atoms): 9 to 367 s each on 16 vCPUs (AMD EPYC, Intel Xeon).", "r²SCAN+rVV10 relaxation of the film that starts from the table's slab in our DFT code (48 atoms): 77 s on 16 vCPUs (Intel Xeon).", "r²SCAN+rVV10 single point of the film that starts from the table's slab in our DFT code (48 atoms): 37 s on 16 vCPUs (Intel Xeon)."]}